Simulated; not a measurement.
{"formula": "YOF", "space_group": "P2_1/c", "property": "lattice thermal conductivity", "of": {"temperature_K": 300}, "method": {"name": "the phonons' Boltzmann equation with three-phonon, four-phonon and isotope scattering, and wave-like tunnelling between branches, on forces from r²SCAN", "program": "The DFT code, phono3py 4.13 and FourPhonon 1.3, with our own scripts for the force constants", "known_error": "In our test of r²SCAN near 300 K on 44 crystals that are bonded in three dimensions, it lay typically 13% above single crystals' measured values and 50% above polycrystals', and one in ten was off by a factor of 2."}, "notes": ["The crystal is taken as perfectly ordered, and any mixing of its elements on one kind of site, as in a solid solution, would usually lower the conductivity, and greatly if their masses differ widely.", "The conductivity is a mean over directions, for the perfect lattice as it is at 0 K, whether or not that survives to this temperature.", "The force constants were fitted to the forces in 118 randomly displaced supercells, with Born charges found by perturbation theory with r²SCAN.", "The strongest bonds set the cubic forces' share, which says little of a loosely held atom.", "The carriers' medians are weighted by the heat that each mode carries, and that of the free path needn't be the product of the other two. These medians follow whichever modes still carry the heat, so more scattering can raise them.", "Branches are counted from the lowest at each wavevector.", "The phonons' mesh has 729 wavevectors, and a listed mode's share of the heat is that of all its equivalent wavevectors together. The modes nearest Γ also stand for the longer waves that the mesh misses, so their shares, and those of the lowest frequencies, depend on the mesh.", "Tunnelling between branches is in the conductivity, and is left out of the shares of the heat and of the medians. Tunnelling isn't calculated again for any figure in grains, with one isotope or without four-phonon scattering.", "The grains' walls are taken to scatter every phonon.", "Wavevectors q are in the reciprocal axes of the conventional cell.", "The remaining notes are on the crystal's structure and ground state.", "The gap in r²SCAN is typically 20 to 30% too narrow, by our tests."], "values": {"conductivity_W_per_m_K": 7.4, "conductivity_by_axis_W_per_m_K": {"a": 5.6, "b": 7.0, "c": 9.3}, "principal_conductivities_W_per_m_K": [5.6, 7.0, 9.5], "isotopically_pure_conductivity_W_per_m_K": 7.4, "conductivity_in_100_nm_grains_W_per_m_K": 5.6, "lattice_thermal_diffusivity_mm2_per_s": 3.0, "isochoric_heat_capacity_MJ_per_m3_K": 2.42, "heat_carriers": {"median_free_path_nm": 16, "median_speed_km_per_s": 3.1, "median_lifetime_ps": 5.1, "percent_of_heat_capacity_that_carries_half_the_heat": 2.4}, "frequency_below_which_heat_is_carried_cm-1": {"50%": 90, "90%": 338}, "percent_of_heat_by_frequency_cm-1": {"0 to 50": 25, "50 to 100": 32, "100 to 150": 18, "150 to 200": 9, "200 to 250": 3, "250 to 300": 2, "300 to 350": 1, "350 to 400": 3, "400 to 450": 3, "over 450": 4}, "percent_of_heat_by_branch": {"1": 21, "2": 23, "3": 15, "4": 10, "5": 2, "6": 3, "7 to 36": 26}, "modes_that_carry_the_most_heat": [{"branch": 3, "at": "q = (0, 0, 1/9)", "equivalent_wavevectors": 2, "frequency_cm-1": 46, "speed_km_per_s": 6.7, "lifetime_ps": 32, "percent_of_heat": 2.5}, {"branch": 3, "at": "q = (1/9, 0, 0)", "equivalent_wavevectors": 2, "frequency_cm-1": 45, "speed_km_per_s": 6.7, "lifetime_ps": 27, "percent_of_heat": 2.1}, {"branch": 2, "at": "q = (0, 1/9, 1/9)", "equivalent_wavevectors": 4, "frequency_cm-1": 37, "speed_km_per_s": 3.8, "lifetime_ps": 39, "percent_of_heat": 1.6}, {"branch": 1, "at": "q = (0, 0, 1/9)", "equivalent_wavevectors": 2, "frequency_cm-1": 20, "speed_km_per_s": 3.5, "lifetime_ps": 68, "percent_of_heat": 1.5}, {"branch": 2, "at": "q = (1/9, 0, −1/9)", "equivalent_wavevectors": 2, "frequency_cm-1": 32, "speed_km_per_s": 4.0, "lifetime_ps": 53, "percent_of_heat": 1.4}, {"branch": 2, "at": "q = (0, 0, 1/9)", "equivalent_wavevectors": 2, "frequency_cm-1": 24, "speed_km_per_s": 3.5, "lifetime_ps": 56, "percent_of_heat": 1.2}, {"branch": 2, "at": "q = (1/9, 1/9, 0)", "equivalent_wavevectors": 4, "frequency_cm-1": 35, "speed_km_per_s": 3.5, "lifetime_ps": 31, "percent_of_heat": 1.1}, {"branch": 3, "at": "q = (0, 1/9, 1/9)", "equivalent_wavevectors": 4, "frequency_cm-1": 61, "speed_km_per_s": 5.7, "lifetime_ps": 10, "percent_of_heat": 1.0}], "heat_capacity_weighted_anharmonic_linewidth_percent_of_frequency": 1.8, "cubic_forces_at_classical_thermal_displacements_percent_of_harmonic": 14, "four_phonon_percent_of_heat_carrying_phonons_scattering": 11, "tunnelling_percent_of_conductivity": 5}, "structure": {"cell": {"a": 5.607, "b": 5.502, "c": 5.596, "beta": 99.7}, "sites": [["Y", "4e", 0.1953, 0.0245, 0.2863], ["O", "4e", 0.036, 0.7478, 0.51], ["F", "4e", 0.4468, 0.1868, 0.6422]], "relaxed_in": "r²SCAN", "starting_structure": "a calculated one from the Alexandria database"}, "ground_state": {"method": "r²SCAN", "program": "dft", "energy_above_hull_meV_per_atom": 6, "magnetic_order": "none"}, "notes_on_the_results": {"notes": ["The direction of the lowest principal value lies 4° from a.", "The conductivity would be 13% higher without four-phonon scattering, and unchanged in the relaxation-time approximation.", "Our own correction for the longest sound waves, which phono3py's mesh samples poorly, gives 9% of the conductivity.", "A separate calculation of its harmonic spectrum, by frozen waves, found no imaginary mode at its own wavevectors.", "The remaining notes are on the crystal's structure and ground state.", "The crystal lies 6 meV per atom above another structure of this formula, a measured one (COD 2106385) in space group R-3m."]}, "run_times": {"this_property": ["Drawing of randomly displaced supercells: 2 s on 4 vCPUs (AMD EPYC).", "r²SCAN single point, 90 runs: from 11 s (48 atoms, 4 k-points) to 25 s (48 atoms, 2×2×2 k-mesh) on 4 vCPUs (AMD EPYC), summing to 25 min.", "r²SCAN single point, 32 runs: from 6 s (60 atoms, 6 k-points) to 13 s (60 atoms, 12 k-points) on 16 vCPUs (AMD EPYC), summing to 4.8 min.", "r²SCAN DFPT permittivity and Born charges with their ground state (12 atoms, 60 k-points, further k-points of its own for the field's response): 5 s on 16 vCPUs (AMD EPYC).", "phono3py and FourPhonon, phonon Boltzmann transport with three-phonon scattering and randomly sampled four-phonon processes, after a fit of force constants to given forces (12 atoms, 729 three-phonon q-points): 7.5 min on 16 vCPUs (AMD EPYC).", "Together these used 5.0 vCPU-hours."]}}